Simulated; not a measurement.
{"material": "amorphous P₀.₅Si₀.₅O₁.₃₇N₀.₅₉ on GaN", "family": "amorphous insulators on GaN and silicon carbide", "design": {"channel": "GaN", "host": "P", "guest": "Si", "share": 0.5, "nitrogen": 0.3}, "what": "one periodic stack of amorphous P₀.₅Si₀.₅O₁.₃₇N₀.₅₉ and GaN(0001), with two interfaces", "formula": "Ga120H18N147O63P21Si21", "method": "Quenched from the melt with the learned potential PET-MAD, and partly relaxed in r²SCAN with the channel's inner planes held. The barriers use this stack's line-up, HSE06 edges for the channel, and dielectric-dependent PBE0 edges for the vibrating glass. The channel is two mirrored halves, whose backs are capped with hydrogen and face each other across a gap.", "check_against_measurements": {"summary": "Barriers for holes were compared with 18 photoemission values from three groups, mostly of simple oxides on GaN. A change of insulator within one group's values was 0.63 eV off, against 1.03 eV for predicting no change, but among the metal oxides alone it was hardly better than predicting no change. Barriers for electrons failed the same check (1.6 eV off, no better than no change), and oxynitrides, the interface's own dipole and the other properties are unchecked.", "properties": {"barrier for holes": {"bar": "missed, with an error in a change of 0.63 eV, where 0.5 was allowed and predicting no change gives 1.03", "least_change_taken_as_resolved": "0.65 eV"}}, "failed": {"barrier for electrons": "an error in a change of 1.63 eV, against a bar of 0.50 and 1.60 for predicting no change"}}, "known_limit": "Against 12 measured cases on GaN and SiC, ten of this method's conduction edges were within about 0.8 eV, as often high as low. MgO's was about 3 eV too low, and that of an oxide of Al and Ti 1.5 eV too high. So a change in the barrier for electrons between insulators was no better than predicting none.", "caveats": ["By our own rule, a cell is partly crystallised if its cations' strongest Bragg peak is over half a perfect crystal's. Glassy ones have 0.15 to 0.4 of it, and some lie between.", "The hybrid's gaps of these glasses can miss those of real films by about 2 eV either way. Silica's is 9.9 eV against a measured 8.9 (Afanas'ev and Stesmans, 2000), and MgO's barriers on GaN are 2.3 eV for holes and 0.1 for electrons, against a measured 1.2 and 2.8 (Supardan and colleagues, 2019)."], "against_photoemission": "This very pair wasn't compared. In the check's SiO₂ on GaN, the barrier for holes is within 0.1 eV of the median of 2 series of measurements (whose values span 1.2 eV). Nitrogen moves the valence edge, and this design may miss by another amount.", "quench_ps": 13.8, "partly_crystallised": false, "strongest_bragg_peak_of_the_cations": 0.199, "barriers_ev": {"electrons": null, "holes": null}, "r2scan_gap_at_one_k_point_ev": 0.154, "largest_force_left_ev_angstrom": 0.766, "structure_from_learned_potential": {"lattice_angstrom": [[9.567, 5.524, 0.0], [-9.567, 5.524, 0.0], [0.0, 0.0, 48.396]], "sites_fractional": [["Ga", 0.0031, 0.5023, 0.5771], ["Ga", 0.1665, 0.8247, 0.5795], ["Ga", 0.9977, 0.9934, 0.5826], ["Ga", 0.1716, 0.3342, 0.5781], ["Ga", 0.3311, 0.6609, 0.5802], ["Ga", 0.3361, 0.1671, 0.579], ["Ga", 0.5018, 0.5018, 0.5783], ["Ga", 0.6702, 0.8304, 0.5745], ["Ga", 0.4966, 0.9951, 0.5808], ["Ga", 0.6719, 0.3352, 0.5813], ["Ga", 0.8442, 0.6674, 0.5829], ["Ga", 0.8336, 0.167, 0.5735], ["N", 0.1711, 0.6638, 0.5637], ["N", 0.335, 0.9982, 0.5673], ["N", 0.1642, 0.1619, 0.5677], ["N", 0.3358, 0.4997, 0.5646], ["N", 0.5012, 0.8307, 0.568], ["N", 0.5055, 0.3352, 0.5673], ["N", 0.6736, 0.6661, 0.5671], ["N", 0.8346, 0.0004, 0.5664], ["N", 0.6638, 0.1632, 0.5678], ["N", 0.8329, 0.4967, 0.5664], ["N", 0.0061, 0.8358, 0.5661], ["N", 0.0014, 0.3298, 0.566], ["Ga", 0.1676, 0.6671, 0.5249], ["Ga", 0.3323, 0.9988, 0.5265], ["Ga", 0.1657, 0.1649, 0.5266], ["Ga", 0.3337, 0.5007, 0.5252], ["Ga", 0.4982, 0.8324, 0.526], ["Ga", 0.5009, 0.3336, 0.5263], ["Ga", 0.6685, 0.6651, 0.5258], ["Ga", 0.8353, 0.9997, 0.5249], ["Ga", 0.6645, 0.1666, 0.5258], ["Ga", 0.833, 0.5004, 0.5263], ["Ga", 0.0009, 0.8334, 0.5266], ["Ga", 0.002, 0.3348, 0.525], ["N", 0.0, 0.5, 0.5129], ["N", 0.1667, 0.8333, 0.5129], ["N", 0.0, 0.0, 0.5129], ["N", 0.1667, 0.3333, 0.5129], ["N", 0.3333, 0.6667, 0.5129], ["N", 0.3333, 0.1667, 0.5129], ["N", 0.5, 0.5, 0.5129], ["N", 0.6667, 0.8333, 0.5129], ["N", 0.5, 0.0, 0.5129], ["N", 0.6667, 0.3333, 0.5129], ["N", 0.8333, 0.6667, 0.5129], ["N", 0.8333, 0.1667, 0.5129], ["Ga", 0.0, 0.5, 0.4724], ["Ga", 0.1667, 0.8333, 0.4724], ["Ga", 0.0, 0.0, 0.4724], ["Ga", 0.1667, 0.3333, 0.4724], ["Ga", 0.3333, 0.6667, 0.4724], ["Ga", 0.3333, 0.1667, 0.4724], ["Ga", 0.5, 0.5, 0.4724], ["Ga", 0.6667, 0.8333, 0.4724], ["Ga", 0.5, 0.0, 0.4724], ["Ga", 0.6667, 0.3333, 0.4724], ["Ga", 0.8333, 0.6667, 0.4724], ["Ga", 0.8333, 0.1667, 0.4724], ["N", 0.1667, 0.6667, 0.4592], ["N", 0.3333, 1.0, 0.4592], ["N", 0.1667, 0.1667, 0.4592], ["N", 0.3333, 0.5, 0.4592], ["N", 0.5, 0.8333, 0.4592], ["N", 0.5, 0.3333, 0.4592], ["N", 0.6667, 0.6667, 0.4592], ["N", 0.8333, 1.0, 0.4592], ["N", 0.6667, 0.1667, 0.4592], ["N", 0.8333, 0.5, 0.4592], ["N", 0.0, 0.8333, 0.4592], ["N", 1.0, 0.3333, 0.4592], ["Ga", 0.1667, 0.6667, 0.4188], ["Ga", 0.3333, 1.0, 0.4188], ["Ga", 0.1667, 0.1667, 0.4188], ["Ga", 0.3333, 0.5, 0.4188], ["Ga", 0.5, 0.8333, 0.4188], ["Ga", 0.5, 0.3333, 0.4188], ["Ga", 0.6667, 0.6667, 0.4188], ["Ga", 0.8333, 1.0, 0.4188], ["Ga", 0.6667, 0.1667, 0.4188], ["Ga", 0.8333, 0.5, 0.4188], ["Ga", 0.0, 0.8333, 0.4188], ["Ga", 1.0, 0.3333, 0.4188], ["N", 0.0, 0.5, 0.4055], ["N", 0.1667, 0.8333, 0.4055], ["N", 0.0, 0.0, 0.4055], ["N", 0.1667, 0.3333, 0.4055], ["N", 0.3333, 0.6667, 0.4055], ["N", 0.3333, 0.1667, 0.4055], ["N", 0.5, 0.5, 0.4055], ["N", 0.6667, 0.8333, 0.4055], ["N", 0.5, 0.0, 0.4055], ["N", 0.6667, 0.3333, 0.4055], ["N", 0.8333, 0.6667, 0.4055], ["N", 0.8333, 0.1667, 0.4055], ["Ga", 0.0, 0.5, 0.3651], ["Ga", 0.1667, 0.8333, 0.3651], ["Ga", 0.0, 0.0, 0.3651], ["Ga", 0.1667, 0.3333, 0.3651], ["Ga", 0.3333, 0.6667, 0.3651], ["Ga", 0.3333, 0.1667, 0.3651], ["Ga", 0.5, 0.5, 0.3651], ["Ga", 0.6667, 0.8333, 0.3651], ["Ga", 0.5, 0.0, 0.3651], ["Ga", 0.6667, 0.3333, 0.3651], ["Ga", 0.8333, 0.6667, 0.3651], ["Ga", 0.8333, 0.1667, 0.3651], ["N", 0.1667, 0.6667, 0.3519], ["N", 0.3333, 1.0, 0.3519], ["N", 0.1667, 0.1667, 0.3519], ["N", 0.3333, 0.5, 0.3519], ["N", 0.5, 0.8333, 0.3519], ["N", 0.5, 0.3333, 0.3519], ["N", 0.6667, 0.6667, 0.3519], ["N", 0.8333, 1.0, 0.3519], ["N", 0.6667, 0.1667, 0.3519], ["N", 0.8333, 0.5, 0.3519], ["N", 0.0, 0.8333, 0.3519], ["N", 1.0, 0.3333, 0.3519], ["H", 0.3333, 1.0, 0.3308], ["H", 0.1667, 0.1667, 0.3308], ["H", 0.3333, 0.5, 0.3308], ["H", 0.5, 0.8333, 0.3308], ["H", 0.6667, 0.6667, 0.3308], ["H", 0.6667, 0.1667, 0.3308], ["H", 0.8333, 0.5, 0.3308], ["H", 0.0, 0.8333, 0.3308], ["H", 1.0, 0.3333, 0.3308], ["Ga", 0.997, 0.5076, 0.0033], ["Ga", 0.166, 0.8394, 0.0062], ["Ga", 0.0008, 0.0061, 0.9998], ["Ga", 0.1654, 0.3422, 0.0001], ["Ga", 0.336, 0.6705, 0.0081], ["Ga", 0.3317, 0.1733, 0.9966], ["Ga", 0.5042, 0.5052, 0.0012], ["Ga", 0.6644, 0.8326, 0.0034], ["Ga", 0.4963, 0.999, 0.0003], ["Ga", 0.667, 0.3405, 0.0008], ["Ga", 0.8329, 0.6754, 0.9993], ["Ga", 0.8346, 0.1727, 0.0025], ["N", 0.1689, 0.6732, 0.0142], ["N", 0.3341, 0.0073, 0.0117], ["N", 0.1681, 0.1757, 0.0116], ["N", 0.334, 0.5025, 0.0137], ["N", 0.4989, 0.8387, 0.0158], ["N", 0.497, 0.3332, 0.0126], ["N", 0.6676, 0.67, 0.0149], ["N", 0.8315, 0.0045, 0.0131], ["N", 0.6644, 0.1679, 0.0116], ["N", 0.832, 0.5085, 0.0137], ["N", 0.0015, 0.8399, 0.014], ["N", 0.9983, 0.3386, 0.0141], ["Ga", 0.1659, 0.6668, 0.0559], ["Ga", 0.3349, 0.0029, 0.0541], ["Ga", 0.1675, 0.1677, 0.053], ["Ga", 0.3337, 0.4982, 0.0549], ["Ga", 0.5015, 0.8354, 0.0558], ["Ga", 0.4991, 0.3327, 0.0535], ["Ga", 0.6671, 0.6664, 0.0546], ["Ga", 0.8338, 0.0006, 0.0542], ["Ga", 0.6666, 0.1672, 0.0538], ["Ga", 0.8322, 0.5015, 0.0542], ["Ga", 0.9982, 0.8336, 0.0546], ["Ga", 0.0003, 0.3334, 0.0547], ["N", 0.0, 0.5, 0.0669], ["N", 0.1667, 0.8333, 0.0669], ["N", 0.0, 0.0, 0.0669], ["N", 0.1667, 0.3333, 0.0669], ["N", 0.3333, 0.6667, 0.0669], ["N", 0.3333, 0.1667, 0.0669], ["N", 0.5, 0.5, 0.0669], ["N", 0.6667, 0.8333, 0.0669], ["N", 0.5, 0.0, 0.0669], ["N", 0.6667, 0.3333, 0.0669], ["N", 0.8333, 0.6667, 0.0669], ["N", 0.8333, 0.1667, 0.0669], ["Ga", 0.0, 0.5, 0.1073], ["Ga", 0.1667, 0.8333, 0.1073], ["Ga", 0.0, 0.0, 0.1073], ["Ga", 0.1667, 0.3333, 0.1073], ["Ga", 0.3333, 0.6667, 0.1073], ["Ga", 0.3333, 0.1667, 0.1073], ["Ga", 0.5, 0.5, 0.1073], ["Ga", 0.6667, 0.8333, 0.1073], ["Ga", 0.5, 0.0, 0.1073], ["Ga", 0.6667, 0.3333, 0.1073], ["Ga", 0.8333, 0.6667, 0.1073], ["Ga", 0.8333, 0.1667, 0.1073], ["N", 0.1667, 0.6667, 0.1206], ["N", 0.3333, 1.0, 0.1206], ["N", 0.1667, 0.1667, 0.1206], ["N", 0.3333, 0.5, 0.1206], ["N", 0.5, 0.8333, 0.1206], ["N", 0.5, 0.3333, 0.1206], ["N", 0.6667, 0.6667, 0.1206], ["N", 0.8333, 1.0, 0.1206], ["N", 0.6667, 0.1667, 0.1206], ["N", 0.8333, 0.5, 0.1206], ["N", 0.0, 0.8333, 0.1206], ["N", 1.0, 0.3333, 0.1206], ["Ga", 0.1667, 0.6667, 0.161], ["Ga", 0.3333, 1.0, 0.161], ["Ga", 0.1667, 0.1667, 0.161], ["Ga", 0.3333, 0.5, 0.161], ["Ga", 0.5, 0.8333, 0.161], ["Ga", 0.5, 0.3333, 0.161], ["Ga", 0.6667, 0.6667, 0.161], ["Ga", 0.8333, 1.0, 0.161], ["Ga", 0.6667, 0.1667, 0.161], ["Ga", 0.8333, 0.5, 0.161], ["Ga", 0.0, 0.8333, 0.161], ["Ga", 1.0, 0.3333, 0.161], ["N", 0.0, 0.5, 0.1742], ["N", 0.1667, 0.8333, 0.1742], ["N", 0.0, 0.0, 0.1742], ["N", 0.1667, 0.3333, 0.1742], ["N", 0.3333, 0.6667, 0.1742], ["N", 0.3333, 0.1667, 0.1742], ["N", 0.5, 0.5, 0.1742], ["N", 0.6667, 0.8333, 0.1742], ["N", 0.5, 0.0, 0.1742], ["N", 0.6667, 0.3333, 0.1742], ["N", 0.8333, 0.6667, 0.1742], ["N", 0.8333, 0.1667, 0.1742], ["Ga", 0.0, 0.5, 0.2147], ["Ga", 0.1667, 0.8333, 0.2147], ["Ga", 0.0, 0.0, 0.2147], ["Ga", 0.1667, 0.3333, 0.2147], ["Ga", 0.3333, 0.6667, 0.2147], ["Ga", 0.3333, 0.1667, 0.2147], ["Ga", 0.5, 0.5, 0.2147], ["Ga", 0.6667, 0.8333, 0.2147], ["Ga", 0.5, 0.0, 0.2147], ["Ga", 0.6667, 0.3333, 0.2147], ["Ga", 0.8333, 0.6667, 0.2147], ["Ga", 0.8333, 0.1667, 0.2147], ["N", 0.1667, 0.6667, 0.2279], ["N", 0.3333, 1.0, 0.2279], ["N", 0.1667, 0.1667, 0.2279], ["N", 0.3333, 0.5, 0.2279], ["N", 0.5, 0.8333, 0.2279], ["N", 0.5, 0.3333, 0.2279], ["N", 0.6667, 0.6667, 0.2279], ["N", 0.8333, 1.0, 0.2279], ["N", 0.6667, 0.1667, 0.2279], ["N", 0.8333, 0.5, 0.2279], ["N", 0.0, 0.8333, 0.2279], ["N", 1.0, 0.3333, 0.2279], ["H", 0.3333, 1.0, 0.249], ["H", 0.1667, 0.1667, 0.249], ["H", 0.3333, 0.5, 0.249], ["H", 0.5, 0.8333, 0.249], ["H", 0.6667, 0.6667, 0.249], ["H", 0.6667, 0.1667, 0.249], ["H", 0.8333, 0.5, 0.249], ["H", 0.0, 0.8333, 0.249], ["H", 1.0, 0.3333, 0.249], ["O", 0.1535, 0.98, 0.6195], ["P", 0.2833, 0.3358, 0.8921], ["Si", 0.0621, 0.7133, 0.6745], ["O", 0.8585, 0.3407, 0.7652], ["O", 0.5946, 0.8016, 0.9674], ["O", 0.4243, 0.4217, 0.8742], ["O", 0.0275, 0.0399, 0.7125], ["Si", 0.3561, 0.2347, 0.9292], ["O", 0.0468, 0.5036, 0.6131], ["N", 0.9639, 0.572, 0.7872], ["O", 0.4404, 0.9009, 0.6722], ["O", 0.6988, 0.358, 0.9639], ["O", 0.4901, 0.3763, 0.8262], ["N", 0.0492, 0.681, 0.8949], ["N", 0.2645, 0.1775, 0.8982], ["N", 0.2852, 0.1702, 0.7939], ["Si", 0.8595, 0.8862, 0.8015], ["Si", 0.8027, 0.179, 0.929], ["O", 0.5806, 0.6251, 0.9138], ["P", 0.472, 0.0054, 0.6489], ["O", 0.3459, 0.4574, 0.6585], ["P", 0.3423, 0.6478, 0.7548], ["Si", 0.6628, 0.8582, 0.753], ["O", 0.9185, 0.9422, 0.618], ["O", 0.0285, 0.5366, 0.9655], ["N", 0.3006, 0.7736, 0.7525], ["O", 0.4958, 0.9747, 0.6196], ["P", 0.3383, 0.4918, 0.6276], ["O", 0.7575, 0.4122, 0.7209], ["P", 0.0439, 0.4234, 0.9506], ["N", 0.8954, 0.6832, 0.6188], ["O", 0.0393, 0.8397, 0.6618], ["N", 0.8339, 0.8792, 0.8349], ["O", 0.2443, 0.0379, 0.7014], ["Si", 0.3245, 0.2763, 0.8212], ["P", 0.6679, 0.7123, 0.7054], ["O", 0.8121, 0.8449, 0.6923], ["N", 0.0375, 0.385, 0.8059], ["Si", 0.1844, 0.6778, 0.7257], ["O", 0.6736, 0.8237, 0.8765], ["O", 0.5778, 0.952, 0.7597], ["N", 0.3404, 0.0272, 0.6572], ["P", 0.0138, 0.334, 0.8914], ["N", 0.0462, 0.8685, 0.9245], ["O", 0.6787, 0.4051, 0.8621], ["N", 0.158, 0.3526, 0.8809], ["P", 0.9295, 0.6529, 0.8085], ["N", 0.2637, 0.2802, 0.7059], ["O", 0.8592, 0.7653, 0.8807], ["Si", 0.8922, 0.4069, 0.7329], ["N", 0.1849, 0.7861, 0.7012], ["O", 0.4712, 0.941, 0.9621], ["O", 0.5186, 0.5216, 0.9647], ["N", 0.0499, 0.4562, 0.9179], ["P", 0.7234, 0.2981, 0.6491], ["O", 0.2187, 0.354, 0.6153], ["P", 0.9227, 0.4117, 0.7939], ["O", 0.0262, 0.563, 0.734], ["O", 0.8089, 0.3547, 0.8187], ["Si", 0.9333, 0.2622, 0.6812], ["O", 0.5459, 0.7177, 0.6955], ["Si", 0.7542, 0.4945, 0.6933], ["Si", 0.919, 0.8629, 0.9443], ["P", 0.1936, 0.1266, 0.7154], ["O", 0.7957, 0.8709, 0.9265], ["O", 0.4371, 0.0011, 0.7187], ["O", 0.2429, 0.1804, 0.8476], ["Si", 0.5629, 0.4524, 0.8548], ["O", 0.5494, 0.8495, 0.9201], ["O", 0.0917, 0.3178, 0.6719], ["P", 0.6856, 0.3583, 0.9322], ["O", 0.6479, 0.6214, 0.8511], ["O", 0.9219, 0.7729, 0.7953], ["N", 0.3306, 0.383, 0.9246], ["N", 0.9342, 0.4204, 0.8749], ["P", 0.3688, 0.164, 0.7657], ["O", 0.7256, 0.8495, 0.7835], ["P", 0.1774, 0.4068, 0.7926], ["O", 0.4978, 0.7056, 0.7548], ["Si", 0.3254, 0.9478, 0.6928], ["O", 0.3813, 0.192, 0.617], ["O", 0.214, 0.1742, 0.6544], ["N", 0.1346, 0.9377, 0.8683], ["Si", 0.9784, 0.843, 0.6309], ["O", 0.3938, 0.0382, 0.7702], ["O", 0.6954, 0.3175, 0.619], ["P", 0.8654, 0.992, 0.7076], ["O", 0.9847, 0.0044, 0.9632], ["P", 0.2677, 0.0831, 0.8694], ["O", 0.9027, 0.2777, 0.9562], ["O", 0.2089, 0.7745, 0.6135], ["P", 0.578, 0.9063, 0.9499], ["N", 0.539, 0.3524, 0.9253], ["O", 0.6767, 0.3859, 0.6675], ["O", 0.9259, 0.3109, 0.7129], ["P", 0.27, 0.0951, 0.6376], ["O", 0.7016, 0.7307, 0.7364], ["N", 0.9009, 0.1865, 0.903], ["Si", 0.4368, 0.9446, 0.7497], ["O", 0.263, 0.5783, 0.7266], ["N", 0.1316, 0.6301, 0.6587], ["O", 0.4895, 0.2921, 0.7557], ["P", 0.1663, 0.632, 0.6281], ["P", 0.9539, 0.5267, 0.9026], ["O", 0.868, 0.0897, 0.684], ["O", 0.8416, 0.7234, 0.9637], ["Si", 0.1356, 0.1374, 0.776], ["Si", 0.5041, 0.4891, 0.9327], ["O", 0.6681, 0.5764, 0.6963], ["O", 0.3232, 0.1589, 0.9586], ["O", 0.4122, 0.1092, 0.8674], ["N", 0.792, 0.9911, 0.7341], ["N", 0.8152, 0.4861, 0.919], ["Si", 0.83, 0.4415, 0.8483], ["O", 0.4821, 0.5297, 0.6156], ["O", 0.9935, 0.0281, 0.7902], ["N", 0.2117, 0.1042, 0.7484], ["O", 0.1364, 0.2838, 0.7711], ["N", 0.312, 0.6215, 0.6206], ["Si", 0.2314, 0.3104, 0.6742], ["Si", 0.0289, 0.8213, 0.8908], ["O", 0.7222, 0.0438, 0.9501], ["O", 0.2528, 0.3737, 0.8168], ["N", 0.8619, 0.3106, 0.6571], ["O", 0.6065, 0.1419, 0.6579], ["O", 0.1592, 0.4046, 0.9635], ["N", 0.2793, 0.5511, 0.7804], ["Si", 0.6572, 0.7901, 0.909], ["P", 0.7645, 0.777, 0.8583], ["O", 0.912, 0.6048, 0.6872], ["O", 0.678, 0.2164, 0.923], ["N", 0.8985, 0.6138, 0.8391]]}, "structure_after_r2scan": {"lattice_angstrom": [[9.567, 5.524, 0.0], [-9.567, 5.524, 0.0], [0.0, 0.0, 48.396]], "sites_fractional": [["Ga", 0.002, 0.5023, 0.5798], ["Ga", 0.148, 0.8075, 0.5831], ["Ga", 0.9956, 0.9889, 0.5817], ["Ga", 0.1708, 0.335, 0.5793], ["Ga", 0.3301, 0.6638, 0.5822], ["Ga", 0.333, 0.1643, 0.5778], ["Ga", 0.5007, 0.4978, 0.5787], ["Ga", 0.6719, 0.8294, 0.5772], ["Ga", 0.4922, 0.9904, 0.583], ["Ga", 0.6709, 0.3305, 0.5812], ["Ga", 0.8516, 0.6706, 0.5804], ["Ga", 0.8308, 0.1663, 0.5743], ["N", 0.1664, 0.6588, 0.564], ["N", 0.3294, 0.9917, 0.5686], ["N", 0.162, 0.1631, 0.5672], ["N", 0.3361, 0.5009, 0.5655], ["N", 0.5025, 0.8296, 0.5689], ["N", 0.5058, 0.3329, 0.5667], ["N", 0.6746, 0.6643, 0.5679], ["N", 0.8332, 0.0001, 0.567], ["N", 0.6595, 0.1583, 0.5674], ["N", 0.832, 0.4928, 0.5663], ["N", 0.0046, 0.8399, 0.5634], ["N", 0.9995, 0.3292, 0.5668], ["Ga", 0.1667, 0.6669, 0.5257], ["Ga", 0.3311, 0.9964, 0.5278], ["Ga", 0.1651, 0.1653, 0.5268], ["Ga", 0.3333, 0.5011, 0.5261], ["Ga", 0.4983, 0.8323, 0.527], ["Ga", 0.5013, 0.3335, 0.5263], ["Ga", 0.6687, 0.6655, 0.5264], ["Ga", 0.835, 0.9995, 0.5256], ["Ga", 0.6635, 0.1655, 0.5262], ["Ga", 0.8338, 0.4995, 0.5265], ["Ga", 0.0019, 0.8345, 0.5253], ["Ga", 0.002, 0.3353, 0.5259], ["N", 0.0, 0.5, 0.5129], ["N", 0.1667, 0.8333, 0.5129], ["N", 0.0, 0.0, 0.5129], ["N", 0.1667, 0.3333, 0.5129], ["N", 0.3333, 0.6667, 0.5129], ["N", 0.3333, 0.1667, 0.5129], ["N", 0.5, 0.5, 0.5129], ["N", 0.6667, 0.8333, 0.5129], ["N", 0.5, 0.0, 0.5129], ["N", 0.6667, 0.3333, 0.5129], ["N", 0.8333, 0.6667, 0.5129], ["N", 0.8333, 0.1667, 0.5129], ["Ga", 0.0, 0.5, 0.4724], ["Ga", 0.1667, 0.8333, 0.4724], ["Ga", 0.0, 0.0, 0.4724], ["Ga", 0.1667, 0.3333, 0.4724], ["Ga", 0.3333, 0.6667, 0.4724], ["Ga", 0.3333, 0.1667, 0.4724], ["Ga", 0.5, 0.5, 0.4724], ["Ga", 0.6667, 0.8333, 0.4724], ["Ga", 0.5, 0.0, 0.4724], ["Ga", 0.6667, 0.3333, 0.4724], ["Ga", 0.8333, 0.6667, 0.4724], ["Ga", 0.8333, 0.1667, 0.4724], ["N", 0.1667, 0.6667, 0.4592], ["N", 0.3333, 1.0, 0.4592], ["N", 0.1667, 0.1667, 0.4592], ["N", 0.3333, 0.5, 0.4592], ["N", 0.5, 0.8333, 0.4592], ["N", 0.5, 0.3333, 0.4592], ["N", 0.6667, 0.6667, 0.4592], ["N", 0.8333, 1.0, 0.4592], ["N", 0.6667, 0.1667, 0.4592], ["N", 0.8333, 0.5, 0.4592], ["N", 0.0, 0.8333, 0.4592], ["N", 1.0, 0.3333, 0.4592], ["Ga", 0.1667, 0.6667, 0.4188], ["Ga", 0.3333, 1.0, 0.4188], ["Ga", 0.1667, 0.1667, 0.4188], ["Ga", 0.3333, 0.5, 0.4188], ["Ga", 0.5, 0.8333, 0.4188], ["Ga", 0.5, 0.3333, 0.4188], ["Ga", 0.6667, 0.6667, 0.4188], ["Ga", 0.8333, 1.0, 0.4188], ["Ga", 0.6667, 0.1667, 0.4188], ["Ga", 0.8333, 0.5, 0.4188], ["Ga", 0.0, 0.8333, 0.4188], ["Ga", 1.0, 0.3333, 0.4188], ["N", 0.0, 0.5, 0.4055], ["N", 0.1667, 0.8333, 0.4055], ["N", 0.0, 0.0, 0.4055], ["N", 0.1667, 0.3333, 0.4055], ["N", 0.3333, 0.6667, 0.4055], ["N", 0.3333, 0.1667, 0.4055], ["N", 0.5, 0.5, 0.4055], ["N", 0.6667, 0.8333, 0.4055], ["N", 0.5, 0.0, 0.4055], ["N", 0.6667, 0.3333, 0.4055], ["N", 0.8333, 0.6667, 0.4055], ["N", 0.8333, 0.1667, 0.4055], ["Ga", 0.0, 0.5, 0.3651], ["Ga", 0.1667, 0.8333, 0.3651], ["Ga", 0.0, 0.0, 0.3651], ["Ga", 0.1667, 0.3333, 0.3651], ["Ga", 0.3333, 0.6667, 0.3651], ["Ga", 0.3333, 0.1667, 0.3651], ["Ga", 0.5, 0.5, 0.3651], ["Ga", 0.6667, 0.8333, 0.3651], ["Ga", 0.5, 0.0, 0.3651], ["Ga", 0.6667, 0.3333, 0.3651], ["Ga", 0.8333, 0.6667, 0.3651], ["Ga", 0.8333, 0.1667, 0.3651], ["N", 0.1667, 0.6667, 0.3519], ["N", 0.3333, 1.0, 0.3519], ["N", 0.1667, 0.1667, 0.3519], ["N", 0.3333, 0.5, 0.3519], ["N", 0.5, 0.8333, 0.3519], ["N", 0.5, 0.3333, 0.3519], ["N", 0.6667, 0.6667, 0.3519], ["N", 0.8333, 1.0, 0.3519], ["N", 0.6667, 0.1667, 0.3519], ["N", 0.8333, 0.5, 0.3519], ["N", 0.0, 0.8333, 0.3519], ["N", 1.0, 0.3333, 0.3519], ["H", 0.3333, 1.0, 0.3308], ["H", 0.1667, 0.1667, 0.3308], ["H", 0.3333, 0.5, 0.3308], ["H", 0.5, 0.8333, 0.3308], ["H", 0.6667, 0.6667, 0.3308], ["H", 0.6667, 0.1667, 0.3308], ["H", 0.8333, 0.5, 0.3308], ["H", 0.0, 0.8333, 0.3308], ["H", 1.0, 0.3333, 0.3308], ["Ga", 0.9996, 0.5074, 0.0024], ["Ga", 0.1635, 0.8378, 0.9961], ["Ga", 0.001, 0.0027, 0.9999], ["Ga", 0.1668, 0.3394, 0.0002], ["Ga", 0.3347, 0.6703, 0.0065], ["Ga", 0.3331, 0.169, 0.9968], ["Ga", 0.5047, 0.5036, 0.001], ["Ga", 0.6645, 0.8303, 0.0027], ["Ga", 0.4945, 0.9963, 0.9994], ["Ga", 0.668, 0.339, 0.0002], ["Ga", 0.8358, 0.677, 0.9991], ["Ga", 0.8354, 0.1714, 0.0003], ["N", 0.1685, 0.6725, 0.0138], ["N", 0.3337, 0.0041, 0.0116], ["N", 0.1694, 0.1738, 0.0119], ["N", 0.335, 0.5023, 0.0135], ["N", 0.4996, 0.8374, 0.0154], ["N", 0.4988, 0.3324, 0.0127], ["N", 0.6672, 0.6682, 0.0149], ["N", 0.8307, 0.0035, 0.0128], ["N", 0.6652, 0.1662, 0.0112], ["N", 0.8335, 0.5074, 0.0134], ["N", 0.0031, 0.8393, 0.014], ["N", 0.9985, 0.3362, 0.0138], ["Ga", 0.1659, 0.6686, 0.0543], ["Ga", 0.3325, 0.0003, 0.0525], ["Ga", 0.1677, 0.1672, 0.0528], ["Ga", 0.3337, 0.499, 0.0543], ["Ga", 0.501, 0.8353, 0.0552], ["Ga", 0.4991, 0.332, 0.0531], ["Ga", 0.6676, 0.6666, 0.0543], ["Ga", 0.8338, 0.0007, 0.0536], ["Ga", 0.6662, 0.1663, 0.053], ["Ga", 0.8328, 0.5018, 0.0536], ["Ga", 0.0007, 0.8337, 0.0535], ["Ga", 0.9999, 0.3334, 0.0541], ["N", 0.0, 0.5, 0.0669], ["N", 0.1667, 0.8333, 0.0669], ["N", 0.0, 0.0, 0.0669], ["N", 0.1667, 0.3333, 0.0669], ["N", 0.3333, 0.6667, 0.0669], ["N", 0.3333, 0.1667, 0.0669], ["N", 0.5, 0.5, 0.0669], ["N", 0.6667, 0.8333, 0.0669], ["N", 0.5, 0.0, 0.0669], ["N", 0.6667, 0.3333, 0.0669], ["N", 0.8333, 0.6667, 0.0669], ["N", 0.8333, 0.1667, 0.0669], ["Ga", 0.0, 0.5, 0.1073], ["Ga", 0.1667, 0.8333, 0.1073], ["Ga", 0.0, 0.0, 0.1073], ["Ga", 0.1667, 0.3333, 0.1073], ["Ga", 0.3333, 0.6667, 0.1073], ["Ga", 0.3333, 0.1667, 0.1073], ["Ga", 0.5, 0.5, 0.1073], ["Ga", 0.6667, 0.8333, 0.1073], ["Ga", 0.5, 0.0, 0.1073], ["Ga", 0.6667, 0.3333, 0.1073], ["Ga", 0.8333, 0.6667, 0.1073], ["Ga", 0.8333, 0.1667, 0.1073], ["N", 0.1667, 0.6667, 0.1206], ["N", 0.3333, 1.0, 0.1206], ["N", 0.1667, 0.1667, 0.1206], ["N", 0.3333, 0.5, 0.1206], ["N", 0.5, 0.8333, 0.1206], ["N", 0.5, 0.3333, 0.1206], ["N", 0.6667, 0.6667, 0.1206], ["N", 0.8333, 1.0, 0.1206], ["N", 0.6667, 0.1667, 0.1206], ["N", 0.8333, 0.5, 0.1206], ["N", 0.0, 0.8333, 0.1206], ["N", 1.0, 0.3333, 0.1206], ["Ga", 0.1667, 0.6667, 0.161], ["Ga", 0.3333, 1.0, 0.161], ["Ga", 0.1667, 0.1667, 0.161], ["Ga", 0.3333, 0.5, 0.161], ["Ga", 0.5, 0.8333, 0.161], ["Ga", 0.5, 0.3333, 0.161], ["Ga", 0.6667, 0.6667, 0.161], ["Ga", 0.8333, 1.0, 0.161], ["Ga", 0.6667, 0.1667, 0.161], ["Ga", 0.8333, 0.5, 0.161], ["Ga", 0.0, 0.8333, 0.161], ["Ga", 1.0, 0.3333, 0.161], ["N", 0.0, 0.5, 0.1742], ["N", 0.1667, 0.8333, 0.1742], ["N", 0.0, 0.0, 0.1742], ["N", 0.1667, 0.3333, 0.1742], ["N", 0.3333, 0.6667, 0.1742], ["N", 0.3333, 0.1667, 0.1742], ["N", 0.5, 0.5, 0.1742], ["N", 0.6667, 0.8333, 0.1742], ["N", 0.5, 0.0, 0.1742], ["N", 0.6667, 0.3333, 0.1742], ["N", 0.8333, 0.6667, 0.1742], ["N", 0.8333, 0.1667, 0.1742], ["Ga", 0.0, 0.5, 0.2147], ["Ga", 0.1667, 0.8333, 0.2147], ["Ga", 0.0, 0.0, 0.2147], ["Ga", 0.1667, 0.3333, 0.2147], ["Ga", 0.3333, 0.6667, 0.2147], ["Ga", 0.3333, 0.1667, 0.2147], ["Ga", 0.5, 0.5, 0.2147], ["Ga", 0.6667, 0.8333, 0.2147], ["Ga", 0.5, 0.0, 0.2147], ["Ga", 0.6667, 0.3333, 0.2147], ["Ga", 0.8333, 0.6667, 0.2147], ["Ga", 0.8333, 0.1667, 0.2147], ["N", 0.1667, 0.6667, 0.2279], ["N", 0.3333, 1.0, 0.2279], ["N", 0.1667, 0.1667, 0.2279], ["N", 0.3333, 0.5, 0.2279], ["N", 0.5, 0.8333, 0.2279], ["N", 0.5, 0.3333, 0.2279], ["N", 0.6667, 0.6667, 0.2279], ["N", 0.8333, 1.0, 0.2279], ["N", 0.6667, 0.1667, 0.2279], ["N", 0.8333, 0.5, 0.2279], ["N", 0.0, 0.8333, 0.2279], ["N", 1.0, 0.3333, 0.2279], ["H", 0.3333, 1.0, 0.249], ["H", 0.1667, 0.1667, 0.249], ["H", 0.3333, 0.5, 0.249], ["H", 0.5, 0.8333, 0.249], ["H", 0.6667, 0.6667, 0.249], ["H", 0.6667, 0.1667, 0.249], ["H", 0.8333, 0.5, 0.249], ["H", 0.0, 0.8333, 0.249], ["H", 1.0, 0.3333, 0.249], ["O", 0.1409, 0.9915, 0.6163], ["P", 0.2885, 0.3219, 0.8916], ["Si", 0.0821, 0.721, 0.6762], ["O", 0.8575, 0.3236, 0.7651], ["O", 0.5897, 0.7897, 0.967], ["O", 0.4273, 0.4061, 0.8734], ["O", 0.0506, 0.9914, 0.7111], ["Si", 0.3641, 0.2276, 0.9292], ["O", 0.0762, 0.5027, 0.6133], ["N", 0.9864, 0.5494, 0.7891], ["O", 0.4628, 0.9384, 0.6743], ["O", 0.7101, 0.3565, 0.9638], ["O", 0.4979, 0.3605, 0.8259], ["N", 0.0627, 0.6661, 0.8947], ["N", 0.2738, 0.1659, 0.8985], ["N", 0.3001, 0.1488, 0.7941], ["Si", 0.8795, 0.861, 0.8025], ["Si", 0.8049, 0.166, 0.9294], ["O", 0.5866, 0.6202, 0.9142], ["P", 0.4702, 0.0248, 0.6483], ["O", 0.3524, 0.4359, 0.6599], ["P", 0.3523, 0.6223, 0.7561], ["Si", 0.6808, 0.8299, 0.7547], ["O", 0.8921, 0.8936, 0.6155], ["O", 0.0341, 0.5255, 0.9646], ["N", 0.3145, 0.7518, 0.7555], ["O", 0.5286, 0.9958, 0.6219], ["P", 0.3475, 0.4768, 0.6293], ["O", 0.7714, 0.4062, 0.7199], ["P", 0.0481, 0.4106, 0.9504], ["N", 0.9756, 0.7014, 0.6096], ["O", 0.0424, 0.8308, 0.6599], ["N", 0.8529, 0.8559, 0.8357], ["O", 0.3042, 0.053, 0.7004], ["Si", 0.3333, 0.2534, 0.8215], ["P", 0.6737, 0.6941, 0.705], ["O", 0.8205, 0.8221, 0.6924], ["N", 0.0333, 0.3392, 0.8039], ["Si", 0.1982, 0.6631, 0.7279], ["O", 0.6859, 0.8116, 0.8758], ["O", 0.5999, 0.9251, 0.7632], ["N", 0.3227, 0.0066, 0.6482], ["P", 0.0163, 0.3148, 0.8915], ["N", 0.0506, 0.8651, 0.9258], ["O", 0.6798, 0.3804, 0.8619], ["N", 0.1591, 0.3318, 0.8805], ["P", 0.9458, 0.6293, 0.8094], ["N", 0.255, 0.254, 0.7072], ["O", 0.8634, 0.7406, 0.8827], ["Si", 0.8989, 0.3911, 0.7331], ["N", 0.2046, 0.7813, 0.7041], ["O", 0.4727, 0.9346, 0.9611], ["O", 0.5183, 0.5111, 0.9646], ["N", 0.0551, 0.4388, 0.9178], ["P", 0.7356, 0.292, 0.6484], ["O", 0.2225, 0.3462, 0.616], ["P", 0.9285, 0.3844, 0.7941], ["O", 0.0387, 0.544, 0.7342], ["O", 0.8137, 0.3302, 0.8187], ["Si", 0.9345, 0.2347, 0.6823], ["O", 0.5546, 0.7054, 0.6954], ["Si", 0.7803, 0.5002, 0.6936], ["Si", 0.9238, 0.8627, 0.9446], ["P", 0.2135, 0.1038, 0.7157], ["O", 0.803, 0.8703, 0.9258], ["O", 0.4635, 0.9807, 0.725], ["O", 0.2553, 0.1589, 0.8482], ["Si", 0.5697, 0.4353, 0.8546], ["O", 0.5565, 0.8453, 0.9193], ["O", 0.0964, 0.3154, 0.6725], ["P", 0.6938, 0.3514, 0.932], ["O", 0.6562, 0.6039, 0.8519], ["O", 0.9479, 0.7542, 0.796], ["N", 0.3382, 0.3746, 0.9237], ["N", 0.9374, 0.3989, 0.8749], ["P", 0.3864, 0.1381, 0.7672], ["O", 0.7434, 0.8129, 0.7844], ["P", 0.1784, 0.3714, 0.7916], ["O", 0.5074, 0.6782, 0.7568], ["Si", 0.3557, 0.9359, 0.6999], ["O", 0.3739, 0.2047, 0.6151], ["O", 0.2072, 0.16, 0.6551], ["N", 0.1356, 0.9218, 0.871], ["Si", 0.9933, 0.836, 0.6284], ["O", 0.4145, 0.0162, 0.7751], ["O", 0.7305, 0.32, 0.6173], ["P", 0.8909, 0.966, 0.7093], ["O", 0.9834, 0.0045, 0.9635], ["P", 0.2738, 0.0643, 0.8713], ["O", 0.9052, 0.2658, 0.9568], ["O", 0.2561, 0.7713, 0.6111], ["P", 0.5783, 0.8973, 0.9494], ["N", 0.5476, 0.3469, 0.9253], ["O", 0.7403, 0.4179, 0.6639], ["O", 0.9225, 0.2889, 0.713], ["P", 0.2669, 0.0962, 0.635], ["O", 0.7052, 0.7023, 0.736], ["N", 0.903, 0.1692, 0.9039], ["Si", 0.4569, 0.9194, 0.7556], ["O", 0.2786, 0.5659, 0.7267], ["N", 0.1463, 0.6407, 0.6583], ["O", 0.5054, 0.262, 0.7555], ["P", 0.1931, 0.6322, 0.6292], ["P", 0.9633, 0.5133, 0.9017], ["O", 0.9034, 0.0723, 0.6868], ["O", 0.8352, 0.7228, 0.9638], ["Si", 0.1506, 0.1097, 0.7756], ["Si", 0.5101, 0.4826, 0.9325], ["O", 0.6731, 0.5595, 0.6945], ["O", 0.3311, 0.1553, 0.9589], ["O", 0.4135, 0.078, 0.8696], ["N", 0.8189, 0.9646, 0.7362], ["N", 0.8241, 0.4745, 0.9181], ["Si", 0.8319, 0.4166, 0.8483], ["O", 0.4884, 0.5088, 0.6166], ["O", 0.0089, 0.0042, 0.7904], ["N", 0.2299, 0.0735, 0.7485], ["O", 0.1497, 0.2541, 0.7694], ["N", 0.333, 0.6132, 0.6236], ["Si", 0.2288, 0.294, 0.6758], ["Si", 0.0342, 0.8014, 0.8935], ["O", 0.7238, 0.0334, 0.9511], ["O", 0.2524, 0.3409, 0.8164], ["N", 0.839, 0.2459, 0.6571], ["O", 0.5776, 0.1795, 0.6568], ["O", 0.1624, 0.3898, 0.9631], ["N", 0.2769, 0.5178, 0.78], ["Si", 0.6648, 0.7847, 0.9085], ["P", 0.7766, 0.7578, 0.8594], ["O", 0.9368, 0.6238, 0.6919], ["O", 0.6814, 0.2058, 0.9238], ["N", 0.902, 0.5878, 0.8393]]}, "definitions": "The barrier for holes is the channel's valence edge less the insulator's, and that for electrons is the insulator's conduction edge less the channel's. By our own rule, the glass's valence edge passes over one filled level for every 20 anions, which in oxides usually puts it 0.2 to 0.7 eV under the highest, and with nitrogen can put it further. Its conduction edge passes over up to as many empty levels that are spread over fewer than ten atoms.", "notes_on_the_results": {"why_null": "Most of this design's stacks have no gap, so charge can cross their interfaces and pin the line-up. The mean barriers are left null, as are those of each stack with no gap."}, "run_times": ["r²SCAN and HSE06 on the channel's crystal (4 atoms): 11 s on 16 vCPUs (Intel Xeon).", "melt, quench and vibrations of the glass with PET-MAD, 6 runs (118 atoms): 1,378 to 2,872 s each on 4 vCPUs (AMD EPYC, Intel Xeon).", "r²SCAN relaxation of the glass in the DFT code, 5 runs (118 atoms): 249 to 3,296 s each on 16 vCPUs (Intel Xeon).", "levels of the glass in the DFT code, once with HSE06 and twice with dielectric-dependent PBE0, 5 runs (118 atoms): 300 to 547 s each on 16 vCPUs (Intel Xeon).", "r²SCAN relaxation of the glass in the DFT code, with no result: 556 s on 16 vCPUs (Intel Xeon).", "melt and quench of the insulator on the channel with PET-MAD, 10 runs (300 atoms): 819 to 1,888 s each on 16 vCPUs (AMD EPYC, Intel Xeon).", "r²SCAN relaxation of the stack in the DFT code, 10 runs (390 atoms): 415 to 1,320 s each on 16 vCPUs (Intel Xeon)."]}